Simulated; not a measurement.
{"formula": "Zr6Co16Si7", "space_group": "Fm-3m", "property": "dilute substitutional solute", "of": {"solute": "Sb"}, "method": {"name": "r²SCAN supercell, relaxed in a fixed cell and corrected for its strain", "program": "dft", "known_error": "In pure non-magnetic metals, plain r²SCAN missed 22 measured heats of solution by 0.13 eV on average and up to 0.5, 32 changes of volume by 0.6 Å³ and up to 3.8, with transition metals' the worst, and 18 bindings with a vacancy by 0.07 eV and up to 0.2, and all three heats at saturation were 0.3 to 0.7 eV too high; no compound was checked; no magnet was checked in this functional."}, "notes": ["One atom of Sb took the place of one of Si or Zr or Co in an antiferromagnetic supercell of 58 atoms that repeats every 8.0 Å, and the atoms were relaxed in the fixed cell. Each of five unlike sites was calculated.", "An element's sites are numbered in the order in which the structure lists them.", "The remaining notes are on the crystal's structure and ground state.", "r²SCAN can give a metal moments that are too large, or that the real one lacks, and can choose the wrong order."], "structure": {"cell": {"a": 11.376}, "sites": [["Zr", "24e", 0.291, 0, 0], ["Co", "32f", 0.12, 0.12, 0.12], ["Co", "32f", 0.3265, 0.3265, 0.3265], ["Si", "4a", 0, 0, 0], ["Si", "24d", 0, 0.25, 0.25]], "relaxed_in": "r²SCAN", "starting_structure": "a calculated one from the Materials Project"}, "values": {"replaces": "Si", "site": ["Si", "4a", 0, 0, 0], "heat_of_solution_from_its_element_eV": -0.13, "chemical_potential_of_the_replaced_atom_for_that_heat_from_its_element_eV": -1.77, "heat_of_solution_at_saturation_eV": 1.21, "change_of_volume_Å3_per_solute_atom": 9.7}, "ground_state": {"method": "r²SCAN", "program": "dft", "energy_above_hull_meV_per_atom": 0, "magnetic_order": "antiferromagnetic"}, "notes_on_the_results": {"notes": ["Its heat of solution on Si1 is −0.13 eV, counted from rhombohedral Sb (space group R-3m), so dissolving it gives off heat. That is for the growth of the host that favours the solute most, with a chemical potential, counted from the element at 0 K, of −1.77 eV for Si, in equilibrium with solid ZrCoSi from the Materials Project and solid Zr₆Co₂₃ from the Materials Project. The heat would be 0.15 eV on Si2, 0.96 eV on Zr, 2.14 eV on Co1 and 2.28 eV on Co2, in the growth that favours each. So those differences needn't be site preferences. The Sb prefers the site of Si1 to that of Zr by 2.25 eV where the host is grown poorest in Si, the site of Si1 to that of Zr by 0.30 eV where it is poorest in Zr, and the site of Si1 to that of Zr by 1.01 eV where it is poorest in Co. At saturation the heat on Si1 is 1.21 eV, with chemical potentials, counted from the elements at 0 K, of −0.57 eV for Sb and −1.01 eV for Si, in equilibrium with elemental Co, solid ZrCoSb from OQMD and solid ZrCo₆Si₄ (structure by analogy). That heat depends on how stable solid ZrCoSb and solid ZrCo₆Si₄ really are, for which only a predicted structure was used. The higher the heat at saturation, the less dissolves.", "With the Sb on Si1, relaxing moves the nearest atoms: 8 Co by 0.08 Å outwards. The Sb stays on the site, and as nearest neighbours has 8 Co at 2.44 Å. By the cell's stress and the host's bulk modulus, each atom of Sb would swell the crystal by 9.7 Å³, or 76% of a mean atom's volume. For the fixed cell's strain, 0.05 eV has been taken off its energy there. For a large misfit, larger cells changed the heats by up to 0.2 eV in our three tests, and may change them by more. The Sb has next to no moment.", "On Si2 the Sb would change the volume by +9.8 Å³, and has 8 Co at 2.42 to 2.58 Å. On Zr it would change the volume by −1.1 Å³, and has 8 Co at 2.75 to 2.88 Å, 4 Si at 3.02 Å and 4 Zr at 3.19 Å. On Co1 it would change the volume by +11.2 Å³, and has 6 Co at 2.58 to 2.67 Å, 4 Si at 2.60 to 2.73 Å and 3 Zr at 2.86 Å. On Co2 it would change the volume by +11.8 Å³, and has 6 Co at 2.54 Å, 3 Si at 2.55 Å and 3 Zr at 2.92 Å.", "No site between the atoms was calculated. Each cell was relaxed again after the Sb had been pushed 0.3 Å off its place, so that no symmetry could hold it. That gained no more than 0.02 eV. A lower form may still have been missed. Zero-point motion and the entropy of vibrations are left out."]}, "run_times": {"this_property": ["Choice of a supercell: 3 s on 16 vCPUs (AMD EPYC).", "r²SCAN single point, 8 runs (spin-polarised): from 4.0 min (29 atoms, 392 k-points) to 8.2 min (58 atoms, 196 k-points) on 16 vCPUs, summing to 45 min.", "r²SCAN relaxation in a fixed cell, 15 runs (58 atoms, 25 k-points, spin-polarised): from 43 s (4 steps) to 4.0 min (8 steps) on 16 vCPUs, summing to 34 min.", "Together these used 21 vCPU-hours.", "Its runs, timed or not, include those on the perfect crystal, but not any shared ones behind its elements' energies and its competing phases."]}}